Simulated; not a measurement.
{"formula": "MnCo5Pt6", "space_group": "P2/m", "property": "Bader charges", "method": {"name": "r²SCAN, with Bader's analysis of the density", "program": "our DFT code", "known_error": "In our tests on over 100 crystals, our DFT code's and VASP's mean charges of an element differed by 0.01 e in the median, and by about 0.3 e at most, in perchlorates, where our DFT code's match a calculation with all the electrons."}, "notes": ["Sites are numbered by element in the order of the structure's list, and are given only where an element's atoms differ by 0.05 e or more.", "A Bader charge is not an oxidation state: in a salt it's usually smaller, and in an alloy it also counts how the atoms share the space.", "Our own script averages the atoms' charges, and gives any maximum of the density on a bond between two like atoms of a non-metal or metalloid to those atoms.", "Electrons between the atoms, as in an electride, count as an atom's unless the density has a maximum there.", "The values leave out spin–orbit coupling.", "The remaining notes are on the crystal's structure and ground state.", "r²SCAN puts the magnetic metals Cr, Fe and Co too low in energy beside many of their compounds, so one that has been made can seem unstable, most of all where that element is among its competing phases.", "r²SCAN can give a metal moments that are too large, or that the real one lacks, and can choose the wrong order."], "values": {"mean_charges_e": {"Mn": 0.99, "Co": 0.57, "Pt": -0.64}, "charges_of_unlike_sites_e": {"Co1": 0.53, "Co2": 0.57, "Co3": 0.6}, "mean_basin_volumes_Å3": {"Mn": 9.7, "Co": 10.2, "Pt": 17.3}}, "structure": {"cell": {"a": 4.606, "b": 5.417, "c": 6.58, "beta": 91.72}, "sites": [["Mn", "1a", 0, 0, 0], ["Co", "1b", 0, 0.5, 0], ["Co", "2m", 0.3308, 0, 0.6697], ["Co", "2n", 0.3234, 0.5, 0.6748], ["Pt", "2j", 0.5, 0.2526, 0], ["Pt", "4o", 0.1755, 0.2523, 0.3386]], "relaxed_in": "r²SCAN", "starting_structure": "a calculated one from the Alexandria database"}, "ground_state": {"method": "r²SCAN", "program": "our DFT code", "energy_above_hull_meV_per_atom": 32, "magnetic_order": "ferromagnetic"}, "run_times": {"this_property": ["Our DFT code, r²SCAN single point with Bader charges, with its SCF unconverged (12 atoms, 560 k-points, spin-polarised): 5.1 min on 16 vCPUs (AMD EPYC).", "Our DFT code, r²SCAN single point with Bader charges (12 atoms, 560 k-points, spin-polarised): 6.4 min on 32 vCPUs (Intel Xeon).", "Together these used 4.8 vCPU-hours."]}}